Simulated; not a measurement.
{"series": "Capture at the levels of Ga_Si–Cu_i in α-quartz SiO₂", "what_changes": "the charge", "about": "These values are gathered from the members' own records, and the series may have further members that aren't given here. A pair of members is compared in the methods that have both. The methods disagree on it if two put it in opposite orders, each by more than any stated margin, and it's otherwise too close to tell if one is within that margin. Signs are counted likewise. A percentage is null where the mean size is within the margin. Agreement between methods doesn't show that they're right.", "quantities": [{"quantity": "the level above the valence band, in eV", "methods_and_checks": ["DFT, in supercells of 120 to 224 sites, with the screened hybrid HSE06, r²SCAN with 1/ε∞ of exact exchange (DD-r²SCAN), the middle-range hybrid HISS and plain r²SCAN. Each has its own band edges and its own curves, along the line between the two charges' minima. A small v is a vacancy. HSE06's levels passed their lab check, missing 55 measured ones, mostly in Si, Ge and GaN, by 0.13 eV on average (10% of the gap), while HISS's and r²SCAN's failed it. HSE06's differences within a host missed by 0.14 eV, nearly their own mean size, its only three in oxides were about 0.4 eV too shallow, and no gate oxide or silicon nitride was checked."], "members": [{"member": "(+1/0)", "note": "Its own record has further notes.", "HSE06": 2.77, "DD-r²SCAN": 4.85, "HISS": 3.37, "r²SCAN": 1.94}, {"member": "(0/-1)", "note": "-1 is never the stable charge. Its own record has further notes.", "HSE06": 7.52, "HISS": 8.5, "r²SCAN": 6.45}], "agreement": {"margin": 0.03, "all methods": {"on_each_member's_sign": {"agree": 2, "disagree": 0}, "on_each_pair's_order": {"disagree": 0}}, "HISS against HSE06": {"on_each_member's_sign": {"agree": 2, "disagree": 0}, "on_each_pair's_order": {"disagree": 0}, "mean_difference": 0.79, "mean_absolute_difference_as_percent_of_the_mean_size": 15.4, "mean_absolute_difference_in_changes_between_members_as_percent_of_their_mean_size": 8.0}, "r²SCAN against HSE06": {"on_each_member's_sign": {"agree": 2, "disagree": 0}, "on_each_pair's_order": {"disagree": 0}, "mean_difference": -0.95, "mean_absolute_difference_as_percent_of_the_mean_size": 18.5, "mean_absolute_difference_in_changes_between_members_as_percent_of_their_mean_size": 5.1}}}, {"quantity": "the mean of the two charges' relaxation energies, in eV", "methods_and_checks": ["DFT, in supercells of 120 to 224 sites, with the screened hybrid HSE06, r²SCAN with 1/ε∞ of exact exchange (DD-r²SCAN), the middle-range hybrid HISS and plain r²SCAN. Each has its own band edges and its own curves, along the line between the two charges' minima. A small v is a vacancy. These missed their lab check: 20 in HSE06, mostly in GaN, were too large by 0.17 eV on average (53% of their mean), as an offset and not a factor, though changes within a host were good to 28%."], "members": [{"member": "(+1/0)", "note": "Its own record has further notes.", "HSE06": 1.29, "DD-r²SCAN": 1.38, "HISS": 1.37, "r²SCAN": 1.17}, {"member": "(0/-1)", "note": "-1 is never the stable charge. Its own record has further notes. HSE06's, HISS's and r²SCAN's rest on an extended curve."}]}]}